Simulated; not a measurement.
{"formula": "Zn3V2O8", "space_group": "Cmce", "property": "a calculation that gave no result", "of": {"calculation": "a search for hops in a learned potential", "settings": {"ion": "O", "by": "interstitial"}}, "method": {"name": "a search for hops in a learned potential, for the crystal as relaxed in r²SCAN", "program": "UPET 0.3.1, and the DFT code"}, "notes": ["The remaining notes are on the crystal's structure and ground state.", "In our tests on thirteen oxides of pentavalent V, the gap in r²SCAN was from 13% narrower than the measured one to 30% wider, and more often wider."], "structure": {"cell": {"a": 6.052, "b": 11.54, "c": 8.243}, "sites": [["Zn", "4a", 0, 0, 0], ["Zn", "8e", 0.25, 0.1361, 0.25], ["V", "8f", 0, 0.1223, 0.6202], ["O", "8f", 0, 0.0006, 0.7547], ["O", "8f", 0, 0.2501, 0.2277], ["O", "16g", 0.2284, 0.1183, 0.5011]], "relaxed_in": "r²SCAN", "starting_structure": "a calculated one from the Materials Project"}, "ground_state": {"method": "r²SCAN", "program": "dft", "energy_above_hull_meV_per_atom": 0, "magnetic_order": "none"}, "notes_on_the_results": {"notes": ["No barrier is given for interstitial O, since the search in the learned potential failed to reach the saddle of a hop that may decide the barrier, and a second search, in PET-OMat, gave no sound path either. So DFT had no sound path to calculate. The search ran in the learned potential PET-MAD, in a supercell of 78 atoms that repeats every 8.2 Å, with the crystal's lattice held. The interstitial and its saddles were then relaxed again in a cell of 312 atoms (14.2 Å), whose energies are given. The potential has no notion of charge. The interstitial can rest in several forms. Form A is at (0.34, 0.16, 0.05), with 1 V at 1.84 Å, 1 Zn at 2.01 Å and 1 O at 1.44 Å. Form B, which is 0.01 eV higher, is a pair of O atoms 1.44 Å apart that share one O3 site. Form C, which is 0.04 eV higher, is at (0.00, 0.30, 0.31), with 1 V at 1.83 Å and 1 O at 1.45 Å. Form D, which is 0.20 eV higher, is at (0.12, 0.01, 0.72), with 1 V at 1.85 Å, 1 Zn at 2.03 Å and 1 O at 1.45 Å. Form E, which is 0.28 eV higher, is at (0.28, 0.33, 0.08), with 1 V at 1.83 Å and 1 O at 1.44 Å. Form F, which is 0.25 eV higher, is at (0.00, 0.42, 0.26), with 1 V at 1.74 Å and 1 O at 1.39 Å. Form G, which is 0.33 eV higher, is a pair of O atoms 1.44 Å apart that share one O2 site. Form H, which is 0.59 eV higher, is at (0.35, 0.63, 0.05), with 2 Zn at 2.02 Å and 1 O at 1.33 Å. Energies are counted from the interstitial's lowest form. The interstitial's lowest hops are one from form D to form D, in which 2 atoms move together, by 0.82 and 0.82 Å, with its saddle at 0.29 eV; one from form A to form E, in which 2 atoms move together, by 0.98 and 0.79 Å, at 0.30 eV; one from form B to form E, of 0.78 Å, at 0.31 eV; one from form C to form G, in which the interstitial only turns in place, 2 atoms moving by 0.95 and 0.78 Å, at 0.33 eV; one from form D to form F, in which 2 atoms move together, by 0.90 and 0.82 Å, at 0.51 eV. Of 80 candidate hops, 20 were followed to a saddle. As the potential relaxes them, without DFT, the hops that it followed to a saddle cross the crystal along a at 0.89 eV, which is at best an upper limit. That figure doesn't count as a value. Halfway along, and roughly relaxed by the potential in the smaller cell, 3 hops whose saddles weren't reached lie at 0.14 eV, 0.34 eV and 0.35 eV. The search broke down there, so that is no result. 2 of their bands had their highest images at 14.87 eV and 14.99 eV when given up, which is no result either. The search was then repeated with PET-OMat as the potential. As the potential relaxes them, without DFT, the hops that it followed to a saddle cross the crystal along a at 0.71 eV, which is at best an upper limit. That figure doesn't count as a value. As the potential relaxes it, a form of the interstitial has equivalent places 0.6 Å apart, which the search counts as one. No saddle was sought for the step between them, so if the path needs that step, the barrier may be higher. Halfway along, and roughly relaxed by the potential in the smaller cell, 2 hops whose saddles weren't reached lie at 0.25 eV and 0.39 eV. The search broke down there, so that is no result. Their bands had their highest images at 6.85 eV and 1.43 eV when given up, which is no result either. Every barrier, place, length and energy here, but the perfect crystal's, comes from structures that the learned potential relaxed and DFT didn't. Fixed settings of the search for hops, unless a run says otherwise: BFGS relaxes the defect's forms to 0.015 eV/Å or for 150 steps, whichever comes first. A band starts with 5 to 9 images between its ends, and has springs of 1 eV/Å² and the improved tangent. FIRE moves it to 0.3 eV/Å or for 25 steps, and then, with its top image climbing and looser limits for the others, to 0.04 eV/Å or for 80 steps. A band that passes a resting place is split there. A top image that hasn't settled is then moved on its own, by BFGS. A hop is given up if its ends relax to other places, if over 0.12 eV/Å is left on its top image, or if an atom jumps over 2.2 Å between images. In a larger cell BFGS relaxes each form and saddle to 0.01 eV/Å or for 110 steps, with a saddle kept from moving along its band. Any band still running 120 minutes into the search is stopped, and so is any relaxation at 180 minutes. Within one search, any second potential only recalculates the energies, with no atom moved, and its figures aren't given here."]}, "run_times": {"this_calculation": ["The learned potential PET-MAD, relaxations and nudged elastic bands for an interstitial's hops (79 atoms, at least 20 paths, minima and saddles relaxed again with 313 atoms): 2.1 h on 16 vCPUs (Intel Xeon).", "The learned potential PET-OMat, relaxations and nudged elastic bands for an interstitial's hops (79 atoms, at least 26 paths, minima and saddles relaxed again with 313 atoms): 2.0 h on 16 vCPUs (Intel Xeon).", "Together these used 66 vCPU-hours."]}}